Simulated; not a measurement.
{"formula": "RbNpV2O8", "space_group": "C2/m", "property": "magnetic ordering temperature, exchange couplings and magnons", "method": {"name": "r²SCAN+U (U = 1 eV on Np and 1 eV on V) fit to collinear orders' energies, with a classical Monte Carlo", "program": "The DFT code and UppASD 6.0.2", "known_error": "Our tests had too few crystals with such spins to give its error."}, "notes": ["These values belong to the calculated collinear order, which may well not be the real one, and another order would have others.", "The couplings are from the energies of collinear orders, with the relaxed crystal held. 10 runs were made, in cells of up to 24 atoms. The k-meshes have 24 points.", "The Curie–Weiss temperature is much rougher than an ordering temperature, and can have the wrong sign where couplings compete.", "With the same couplings, quantum spins S would have mean-field and Curie–Weiss temperatures (S + 1)/S times as large as these classical ones.", "With a U the couplings and magnons may still be too strong. Classical spins order too low, which can hide that in the temperature.", "The remaining notes are on the crystal's structure and ground state.", "The ground state's moments on neptunium are the spins alone, without the orbital moments that spin–orbit coupling brings. The real moments on neptunium, and their order, may be quite different, or they may vanish.", "r²SCAN+U can choose the wrong magnetic order, or give one to a crystal that really has none."], "caution": "Some of these results are doubtful; see the notes after them.", "values": {"curie_temperature_K": null}, "structure": {"cell": {"a": 9.335, "b": 5.87, "c": 8.239, "beta": 93.5}, "sites": [["Rb", "2a", 0, 0, 0], ["Np", "2c", 0, 0, 0.5], ["V", "4i", 0.3645, 0, 0.7205], ["O", "4i", 0.2099, 0, 0.5812], ["O", "4i", 0.3186, 0, 0.906], ["O", "8j", 0.038, 0.2558, 0.3149]], "relaxed_in": "r²SCAN+U (U = 1 eV on Np and 1 eV on V)", "starting_structure": "a calculated one from the Alexandria database"}, "ground_state": {"method": "r²SCAN+U", "program": "dft", "energy_above_hull_meV_per_atom": 24, "magnetic_order": "ferromagnetic", "kind_of_order_is_decided_in_this_method": false}, "notes_on_the_results": {"notes": ["Because of the f moments of Np, none of the figures below is given as a value.", "They are fitted to E = −Σ J e·e over pairs of unit vectors, so a positive J favours parallel spins. There are 3 couplings, out to 8.2 Å, which take in those of longer bonds. Of the couplings, 1 is too small to tell from none, and taken as none. The fit misses the energies by 0.01 meV per spin, where those energies span 1.1 meV per spin. The spins are Np 2.0 μB, by the orders' net moments. Spin–orbit coupling is left out, and the functional describes the f moments of Np badly, so what follows may be far from the truth.", "The chief couplings in meV, each with the first atom's number of such neighbours: Np–Np +0.26 (4 at 5.51 Å), −0.21 (2 at 5.87 Å).", "All of one atom's couplings add up to: Np +0.63 meV.", "Cooled in UppASD, the model ends in a spiral or canted state, 0.06 meV per spin below this order. That gain is 15.0% of the cooled state's energy. In that state the Np–Np pairs at 5.51 Å that are parallel in this order have a mean cosine of +0.62, and the Np–Np pairs at 5.87 Å that are parallel in this order have a mean cosine of −0.22.", "In a classical Monte Carlo (UppASD) the cooled state orders at 0.85 K, against 2.8 K in mean field. That state isn't the collinear order that was calculated. In one direction its order has next to no stiffness, since its layers or chains are hardly coupled or since couplings cancel, and a lone layer or chain of such spins never quite orders. So the Monte Carlo's figure is only an estimate: the temperature at which the order spreads across the finite sample that was simulated, or across one of its layers. Whether and where the real crystal orders would depend on its anisotropy and on quantum fluctuations, which are left out. The Curie–Weiss temperature is +2.4 K for these classical spins.", "The remaining notes are on the crystal's structure and ground state.", "The magnetic order is undecided, since the lowest states are too close to rank with confidence."]}, "run_times": {"this_property": ["r²SCAN+U single point, 10 runs (24 atoms, 24 k-points, spin-polarised): 18 to 65 s each on 16 vCPUs, summing to 7.7 min.", "UppASD, classical Heisenberg Monte Carlo temperature scan with the model's ground state (1 spin and 3 couplings per cell, supercells of some thousands of spins): 57 s on 16 vCPUs (AMD EPYC).", "Together these used 2.3 vCPU-hours."]}}